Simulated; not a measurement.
{"formula": "K2CaNpTe4", "space_group": "P2/m", "property": "altermagnetism and spin splitting", "method": {"name": "r²SCAN+rVV10", "program": "dft", "known_error": "Its classing of a given order agreed with a second analysis for all 137 antiferromagnets in our tests, so it is as sure as the calculated order and structure."}, "notes": ["These values belong to the calculated collinear order, which may well not be the real one, and another order would have others.", "In the calculated order, spins are opposed in half of the Np–Np pairs at 4.56 Å. The real crystal's pattern can be another.", "The values leave out spin–orbit coupling.", "The remaining notes are on the crystal's structure and ground state.", "A partly filled 5f shell has several states in r²SCAN, and a calculation can end in one that is up to 0.1 eV per atom above the lowest, with another gap and another ranking of the magnetic orders.", "The moments on neptunium are the spins alone, without the orbital moment, which opposes the spin and is usually as large or larger. The real moments on neptunium, and their order, may be quite different, or they may vanish.", "With moments on an open 5f shell, the gap in r²SCAN+rVV10 was typically one to two thirds of HSE06's in our tests, both without spin–orbit coupling, which may narrow them.", "With spin–orbit coupling a gap in r²SCAN+rVV10 is usually too narrow, so it needn't be nearer the real one than the gap without.", "r²SCAN+rVV10 can choose the wrong magnetic order, or give one to a crystal that really has none."], "caution": "The crystal's structure or ground state is in some doubt; see the notes after the results.", "structure": {"cell": {"a": 7.827, "b": 4.556, "c": 8.465, "beta": 107.81}, "sites": [["K", "1a", 0, 0, 0], ["K", "1e", 0.5, 0.5, 0], ["Ca", "1f", 0, 0.5, 0.5], ["Np", "1g", 0.5, 0, 0.5], ["Te", "2m", 0.2502, 0, 0.712], ["Te", "2n", 0.2712, 0.5, 0.2883]], "relaxed_in": "r²SCAN+rVV10", "starting_structure": "a calculated one from the Alexandria database"}, "values": {"is_altermagnet": false, "largest_spin_moment_within_a_sphere_μB": 3.3}, "ground_state": {"method": "r²SCAN+rVV10", "program": "dft", "energy_above_hull_meV_per_atom": 16, "magnetic_order": "antiferromagnetic"}, "notes_on_the_results": {"notes": ["It isn't an altermagnet, since a translation takes one spin's atoms to the other's, which makes the two spins' bands the same at every k-point. None of the orders that were searched is one.", "The remaining notes are on the crystal's structure and ground state.", "The ground state's band edges weren't searched for again with spin–orbit coupling, so its gap with that may be too wide."]}}